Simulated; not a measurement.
{"series": "N_ad in monolayer WS₂", "what_changes": "the biaxial strain", "about": "These values are gathered from the members' own records, and the series may have further members that aren't given here. A pair of members is compared in the methods that have both. The methods disagree on it if two put it in opposite orders, each by more than any stated margin, and it's otherwise too close to tell if one is within that margin. Signs are counted likewise. A percentage is null where the mean size is within the margin. Agreement between methods doesn't show that they're right.", "quantities": [{"quantity": "the neutral defect's formation energy, with every element from its own phase, in eV", "methods_and_checks": ["Plane-wave DFT, of single defects or pairs in free-standing monolayers, in cells of 72 to 252 sites at Γ, with no spin–orbit coupling. Each charge's lowest shape and spin was searched for, and charged cells are corrected to a lone defect. HSE06, r²SCAN+rVV10 and rev-vdW-DF2 are relaxed on their own lattices. The screened hybrid, whose exact exchange follows the sheet's screening, is a single point on HSE06's structure. X_Y is X on a site of Y, v a vacancy, ad an adatom and i an interstitial. The levels missed their lab check, by about 15% of the gap against 12 that were measured on substrates, and ordered those no better than chance. HSE06's type of doping was right in 24 of 26 cases. No formation energy was checked against a measurement."], "members": [{"member": "-2%", "note": "At the charge 0 the same atoms were 2.0 eV lower as another defect, in HSE06, which isn't counted.", "HSE06": 4.27, "r²SCAN+rVV10": 3.89, "rev-vdW-DF2": 3.91}, {"member": "0%", "note": "At the charge 0 the same atoms were 1.8 eV lower as another defect, in HSE06, which isn't counted.", "HSE06": 4.25, "r²SCAN+rVV10": 3.87, "rev-vdW-DF2": 3.9}, {"member": "+2%", "note": "At the charge 0 the same atoms were 1.4 eV lower as another defect, in HSE06, which isn't counted.", "HSE06": 4.06, "r²SCAN+rVV10": 3.69, "rev-vdW-DF2": 3.55}, {"member": "+4%", "note": "At the charge 0 the same atoms were 0.6 eV lower as another defect, in HSE06, which isn't counted.", "HSE06": 3.75, "r²SCAN+rVV10": 3.37, "rev-vdW-DF2": 3.24}], "agreement": {"margin": 0.1, "all methods": {"on_each_member's_sign": {"agree": 4, "disagree": 0}, "on_each_pair's_order": {"agree": 5, "disagree": 0, "too_close_to_tell": 1}}, "r²SCAN+rVV10 against HSE06": {"on_each_member's_sign": {"agree": 4, "disagree": 0}, "on_each_pair's_order": {"agree": 5, "disagree": 0, "too_close_to_tell": 1}, "mean_difference": -0.377, "mean_absolute_difference_as_percent_of_the_mean_size": 9.2, "mean_absolute_difference_in_changes_between_members_as_percent_of_their_mean_size": 1.7}, "rev-vdW-DF2 against HSE06": {"on_each_member's_sign": {"agree": 4, "disagree": 0}, "on_each_pair's_order": {"agree": 5, "disagree": 0, "too_close_to_tell": 1}, "mean_difference": -0.432, "mean_absolute_difference_as_percent_of_the_mean_size": 10.6, "mean_absolute_difference_in_changes_between_members_as_percent_of_their_mean_size": 36.0}}}, {"quantity": "the (+1/0) level, in eV above the middle of each method's own gap", "methods_and_checks": ["Plane-wave DFT, of single defects or pairs in free-standing monolayers, in cells of 72 to 252 sites at Γ, with no spin–orbit coupling. Each charge's lowest shape and spin was searched for, and charged cells are corrected to a lone defect. HSE06, r²SCAN+rVV10 and rev-vdW-DF2 are relaxed on their own lattices. The screened hybrid, whose exact exchange follows the sheet's screening, is a single point on HSE06's structure. X_Y is X on a site of Y, v a vacancy, ad an adatom and i an interstitial. The levels missed their lab check, by about 15% of the gap against 12 that were measured on substrates, and ordered those no better than chance. HSE06's type of doping was right in 24 of 26 cases. No formation energy was checked against a measurement."], "members": [{"member": "-2%", "note": "HSE06's gap is 2.55 eV. At the charge +1, r²SCAN+rVV10 has another shape or spin than HSE06, and rev-vdW-DF2 starts from that. At the charge +1 the same atoms were 1.5 eV lower as another defect, in r²SCAN+rVV10's rough search, which isn't counted. At the charge 0 the same atoms were 2.0 eV lower as another defect, in HSE06, which isn't counted.", "HSE06": -1.32, "screened hybrid": -1.42, "r²SCAN+rVV10": -1.26, "rev-vdW-DF2": -1.14}, {"member": "0%", "note": "HSE06's gap is 2.36 eV. At the charge +1 the same atoms were 1.2 eV lower as another defect, in r²SCAN+rVV10's rough search, which isn't counted. At the charge 0 the same atoms were 1.8 eV lower as another defect, in HSE06, which isn't counted.", "HSE06": -0.84, "screened hybrid": -0.94, "r²SCAN+rVV10": -0.85, "rev-vdW-DF2": -0.64}, {"member": "+2%", "note": "HSE06's gap is 1.87 eV. At the charge +1 the same atoms were 0.9 eV lower as another defect, in r²SCAN+rVV10's rough search, which isn't counted. At the charge 0 the same atoms were 1.4 eV lower as another defect, in HSE06, which isn't counted.", "HSE06": -0.53, "screened hybrid": -0.56, "r²SCAN+rVV10": -0.56, "rev-vdW-DF2": -0.51}, {"member": "+4%", "note": "HSE06's gap is 1.38 eV. At the charge +1 the same atoms were 0.6 eV lower as another defect, in r²SCAN+rVV10's rough search, which isn't counted. At the charge 0 the same atoms were 0.6 eV lower as another defect, in HSE06, which isn't counted.", "HSE06": -0.39, "screened hybrid": -0.41, "r²SCAN+rVV10": -0.42, "rev-vdW-DF2": -0.4}], "agreement": {"margin": 0.1, "all methods": {"on_each_member's_sign": {"agree": 4, "disagree": 0}, "on_each_pair's_order": {"agree": 6, "disagree": 0}}, "screened hybrid against HSE06": {"on_each_member's_sign": {"agree": 4, "disagree": 0}, "on_each_pair's_order": {"agree": 6, "disagree": 0}, "mean_difference": -0.0625, "mean_absolute_difference_as_percent_of_the_mean_size": 8.1, "mean_absolute_difference_in_changes_between_members_as_percent_of_their_mean_size": 10.0}, "r²SCAN+rVV10 against HSE06": {"on_each_member's_sign": {"agree": 4, "disagree": 0}, "on_each_pair's_order": {"agree": 6, "disagree": 0}, "mean_difference": -0.0025, "mean_absolute_difference_as_percent_of_the_mean_size": 4.2, "mean_absolute_difference_in_changes_between_members_as_percent_of_their_mean_size": 9.4}, "rev-vdW-DF2 against HSE06": {"on_each_member's_sign": {"agree": 4, "disagree": 0}, "on_each_pair's_order": {"agree": 6, "disagree": 0}, "mean_difference": 0.0975, "mean_absolute_difference_as_percent_of_the_mean_size": 13.3, "mean_absolute_difference_in_changes_between_members_as_percent_of_their_mean_size": 25.5}}}, {"quantity": "the (0/-1) level, in eV above the middle of each method's own gap", "methods_and_checks": ["Plane-wave DFT, of single defects or pairs in free-standing monolayers, in cells of 72 to 252 sites at Γ, with no spin–orbit coupling. Each charge's lowest shape and spin was searched for, and charged cells are corrected to a lone defect. HSE06, r²SCAN+rVV10 and rev-vdW-DF2 are relaxed on their own lattices. The screened hybrid, whose exact exchange follows the sheet's screening, is a single point on HSE06's structure. X_Y is X on a site of Y, v a vacancy, ad an adatom and i an interstitial. The levels missed their lab check, by about 15% of the gap against 12 that were measured on substrates, and ordered those no better than chance. HSE06's type of doping was right in 24 of 26 cases. No formation energy was checked against a measurement."], "members": [{"member": "-2%", "note": "HSE06's gap is 2.55 eV. At the charge 0 the same atoms were 2.0 eV lower as another defect, in HSE06, which isn't counted.", "HSE06": 0.3, "screened hybrid": 0.27, "r²SCAN+rVV10": 0.23, "rev-vdW-DF2": 0.14}, {"member": "0%", "note": "HSE06's gap is 2.36 eV. At the charge 0 the same atoms were 1.8 eV lower as another defect, in HSE06, which isn't counted.", "HSE06": 0.44, "screened hybrid": 0.41, "r²SCAN+rVV10": 0.36, "rev-vdW-DF2": 0.19}, {"member": "+2%", "note": "HSE06's gap is 1.87 eV. At the charge 0 the same atoms were 1.4 eV lower as another defect, in HSE06, which isn't counted. At the charge -1 the same atoms were 0.2 eV lower as another defect, in r²SCAN+rVV10's rough search, which isn't counted.", "HSE06": 0.4, "screened hybrid": 0.41, "r²SCAN+rVV10": 0.34, "rev-vdW-DF2": 0.29}, {"member": "+4%", "note": "HSE06's gap is 1.38 eV. At the charge 0 the same atoms were 0.6 eV lower as another defect, in HSE06, which isn't counted. At the charge -1 the same atoms were 0.6 eV lower as another defect, in r²SCAN+rVV10's rough search, though against the neutral state the counted one then gained most of that in the main cell.", "HSE06": 0.37, "screened hybrid": 0.37, "r²SCAN+rVV10": 0.32, "rev-vdW-DF2": 0.27}], "agreement": {"margin": 0.1, "all methods": {"on_each_member's_sign": {"agree": 4, "disagree": 0}, "on_each_pair's_order": {"agree": 0, "disagree": 0, "too_close_to_tell": 6}}, "screened hybrid against HSE06": {"on_each_member's_sign": {"agree": 4, "disagree": 0}, "on_each_pair's_order": {"agree": 1, "disagree": 0, "too_close_to_tell": 5}, "mean_difference": -0.0125, "mean_absolute_difference_as_percent_of_the_mean_size": 4.6, "mean_absolute_difference_in_changes_between_members_as_percent_of_their_mean_size": null}, "r²SCAN+rVV10 against HSE06": {"on_each_member's_sign": {"agree": 4, "disagree": 0}, "on_each_pair's_order": {"agree": 1, "disagree": 0, "too_close_to_tell": 5}, "mean_difference": -0.065, "mean_absolute_difference_as_percent_of_the_mean_size": 17.2, "mean_absolute_difference_in_changes_between_members_as_percent_of_their_mean_size": null}, "rev-vdW-DF2 against HSE06": {"on_each_member's_sign": {"agree": 4, "disagree": 0}, "on_each_pair's_order": {"agree": 0, "disagree": 0, "too_close_to_tell": 6}, "mean_difference": -0.155, "mean_absolute_difference_as_percent_of_the_mean_size": 41.1, "mean_absolute_difference_in_changes_between_members_as_percent_of_their_mean_size": null}}}]}